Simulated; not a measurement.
{"formula": "Zr2Ni2Cu2GaAl", "space_group": "P-4m2", "property": "orbital make-up of the electronic states", "method": {"name": "r²SCAN, with Löwdin's projections of the states", "program": "our DFT code", "known_error": "In our tests on 61 crystals, our DFT code and VASP agreed within 0.05 eV on a centre and 1 point on a share nine times in ten, but another choice of orbitals often changes a share by 10 to 60% of itself, and typically moves a centre by 0.1 eV, or by 0.3 for an early metal's d and 0.7 for a metal's p."}, "notes": ["Our DFT code projects the states on free atoms' orbitals, made orthogonal by Löwdin's method, and our own script averages over energy, so counts and shares are approximate.", "A shell's centre is the mean energy of the middle 80% of its filled states, over all its element's atoms, and its marks are the means around their 10% and 90% points. Its count includes its share of the bonds, so a formally empty shell has one too.", "Energies are from the Fermi level, and states are counted down to −12 eV, or −17 for Zr 4d, Ga 4s, Ga 4p and Al 3p. A shell may have gaps between its marks, so its centre is a mean and needn't be a level. Weight in a distant band can pull a mark far out, and the centre too.", "Densities of states are of both spins, and are converged to about 5%, except beside narrow peaks and in dips. Those at the Fermi level are averaged over about 0.1 eV, so beside a steep edge they take in its tail.", "The rest of the states lies in shells that aren't named, such as most elements' outer s, or in no orbital, as between the atoms. Most metals' empty p shells aren't projected on, so their neighbours' counts and shares take in part of that weight."], "structure": {"cell": {"a": 4.332, "c": 6.132}, "sites": [["Zr", "1a", 0, 0, 0], ["Zr", "1c", 0.5, 0.5, 0.5], ["Ni", "2g", 0, 0.5, 0.2536], ["Cu", "2g", 0, 0.5, 0.7481], ["Ga", "1b", 0.5, 0.5, 0], ["Al", "1d", 0, 0, 0.5]], "relaxed_in": "r²SCAN", "starting_structure": "a calculated one from the Open Quantum Materials Database"}, "values": {"filled_shells": {"Zr 4d": {"electrons_per_atom": 3.3, "centre_eV": -2.61, "lower_mark_eV": -5.5, "upper_mark_eV": -0.4}, "Ni 3d": {"electrons_per_atom": 8.8, "centre_eV": -1.92, "lower_mark_eV": -3.1, "upper_mark_eV": -0.9}, "Cu 3d": {"electrons_per_atom": 9.7, "centre_eV": -3.53, "lower_mark_eV": -4.3, "upper_mark_eV": -2.2}, "Ga 4s": {"electrons_per_atom": 1.2, "centre_eV": -7.23, "lower_mark_eV": -8.7, "upper_mark_eV": -3.1}, "Ga 4p": {"electrons_per_atom": 2.7, "centre_eV": -3.15, "lower_mark_eV": -5.6, "upper_mark_eV": -0.6}, "Al 3p": {"electrons_per_atom": 2.7, "centre_eV": -3.11, "lower_mark_eV": -5.5, "upper_mark_eV": -0.6}}, "states_at_the_fermi_level_per_eV_per_atom": 0.37, "mean_states_per_eV_per_atom_in_ranges_from_the_fermi_level": {"−1.5 to 0 eV": 0.69, "−0.3 to 0 eV": 0.63, "0 to 0.3 eV": 0.25, "0 to 1.5 eV": 0.29}, "shares_at_the_fermi_level_percent": {"Zr 4d": 39, "Ni 3d": 27, "Cu 3d": 10, "Al 3p": 8, "Ga 4p": 7, "the rest": 8}, "states_at_the_fermi_level_per_eV_per_atom_of_its_element": {"Zr 4d": 0.59, "Ni 3d": 0.41, "Cu 3d": 0.14, "Ga 4s": 0.01, "Ga 4p": 0.22, "Al 3p": 0.25}}, "ground_state": {"method": "r²SCAN", "program": "our DFT code", "energy_above_hull_meV_per_atom": 42, "magnetic_order": "none"}, "notes_on_the_results": {"notes": ["Within 1.5 eV of the Fermi level the density of states, per eV and atom and averaged over about 0.1 eV, is highest (1.01) at −1.15 eV. It stays above half of that from −1.28 to −0.08 eV. Within 1.5 eV of the Fermi level it is lowest (0.19) at +0.35 eV."]}, "run_times": {"this_property": ["Our DFT code, r²SCAN single point with density of states (8 atoms, 384 k-points, 2,475-point k-mesh for the density of states): 70 s on 4 vCPUs (AMD EPYC)."]}}